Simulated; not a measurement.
{"formula": "Ba3TaO6", "space_group": "C2/m", "property": "electric field gradients and quadrupole couplings", "method": {"name": "r²SCAN", "program": "dft", "known_error": "In our tests on 74 crystals, none a known magnet or with a U, 83 quadrupole couplings lay typically 10% from the measured ones, but small ones can be far off, and in four salts with nearly degenerate d orbitals Fe's Mössbauer splittings were mostly 1.6 to 3 times too large."}, "notes": ["The gradients are for atoms at rest. Vzz is the tensor's principal value of largest size. A coupling is the size of eQVzz/h, for the isotope's tabulated quadrupole moment Q (Stone, IAEA, INDC(NDS)-0833, 2021). A site's number counts its element's sites in the structure's order.", "Spin–orbit coupling is left out, which can move the gradients at and beside Ta. In our tests it moved some heavy elements' by next to nothing, and Bi's in Bi₂Se₃ by over half.", "The gradients are those of the magnetic state, whose order, uneven filling of the orbitals or slight distortion can give a site a gradient or an asymmetry that the structure's symmetry forbids. Where it makes a site's atoms differ, the largest is given. An NQR line leaves out the hyperfine field of that order, which would split it.", "The remaining notes are on the crystal's structure and ground state.", "Without a U, r²SCAN can turn an insulating oxide or halide with moments into a metal.", "r²SCAN can give a metal moments that are too large, or that the real one lacks, and can choose the wrong order."], "caution": "Some of these results are doubtful; see the notes after them.", "structure": {"cell": {"a": 10.619, "b": 6.17, "c": 6.361, "beta": 122.88}, "sites": [["Ba", "2a", 0, 0, 0], ["Ba", "4i", 0.2412, 0, 0.7218], ["Ta", "2d", 0, 0.5, 0.5], ["O", "4i", 0.2928, 0, 0.1888], ["O", "8j", 0.064, 0.2738, 0.3538]], "relaxed_in": "r²SCAN", "starting_structure": "a calculated one from the Alexandria database"}, "values": {"sites": {"Ba1": {"Vzz_1e21_V_per_m2": -13.6, "asymmetry": 0.21, "isotope": "137Ba", "quadrupole_coupling_size_MHz": 77.9, "highest_NQR_line_MHz": 39.2}, "Ba2": {"Vzz_1e21_V_per_m2": 6.83, "asymmetry": 0.54, "isotope": "137Ba", "quadrupole_coupling_size_MHz": 38.9, "highest_NQR_line_MHz": 20.4}, "Ta": {"Vzz_1e21_V_per_m2": 6.73, "asymmetry": 0.63, "isotope": "181Ta", "quadrupole_coupling_size_MHz": 516, "highest_NQR_line_MHz": 106}, "O1": {"Vzz_1e21_V_per_m2": 5.14, "asymmetry": 0.38, "Vzz_axis": "at 90° to its shortest bond (to Ta)", "isotope": "17O", "quadrupole_coupling_size_MHz": 3.18, "highest_NQR_line_MHz": 0.931}, "O2": {"Vzz_1e21_V_per_m2": 3.46, "asymmetry": 0.36, "Vzz_axis": "at 89° to its shortest bond (to Ta)", "isotope": "17O", "quadrupole_coupling_size_MHz": 2.14, "highest_NQR_line_MHz": 0.626}}}, "ground_state": {"method": "r²SCAN", "program": "dft", "energy_above_hull_meV_per_atom": 104, "magnetic_order": "ferromagnetic", "kind_of_order_is_decided_in_this_method": false}, "notes_on_the_results": {"notes": ["By Löwdin's projections, O1's p orbital along the axis of Vzz holds 1.53 electrons, and the two across it 1.68 each on average; O2's p orbital along the axis of Vzz holds 1.59 electrons, and the two across it 1.67 each on average. These counts move charge from anions to cations, so they compare only between sites with like neighbours, and to about 0.03 electron. In our tests an imbalance of under 0.2 electron followed the gradient poorly.", "At Ba1, Ba2 and Ta, a coarser mesh of k-points may change the gradient by up to a quarter, or by 0.04 × 10²¹ V/m² where it is small.", "The remaining notes are on the crystal's structure and ground state.", "The magnetic order is undecided, since the lowest states are too close to rank with confidence."]}, "run_times": {"this_property": ["r²SCAN single point with electric field gradients, 2 runs (10 atoms, spin-polarised): 60 s (1,188 k-points) and 2.0 min (2,366 k-points) on 16 vCPUs (AMD EPYC).", "r²SCAN single point (10 atoms, 8×8×8 k-mesh, spin-polarised): 33 s on 16 vCPUs (AMD EPYC).", "Together these used 57 vCPU-minutes."]}}